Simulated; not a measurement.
{"formula": "Ta4AlC3", "space_group": "P6_3/mmc", "property": "the elastic constants, and the bulk, shear and Young's moduli", "method": {"name": "small strains, starting from the crystal as relaxed in BEEF-vdW", "program": "VASP 6.6.1", "run_in": "BEEF-vdW", "as_run": ["VASP strained the relaxed crystal, in BEEF-vdW."], "in_general": "The cell is strained slightly along each independent direction, its atoms are relaxed, and the elastic constants are read from the stresses, in the ground state's own method and magnetic order. The moduli are Hill's means for a dense polycrystal at 0 K. They say how a perfect crystal gives at first, and nothing of when it yields or breaks. Our DFT code, VASP or ABINIT gives the forces and stresses, and our own scripts fit the constants to them. Outside our DFT code they also relax the atoms, and they correct VASP's stress for its cutoff.", "caveats": ["Two forms have this group. This is α, of the Ti₄AlN₃ type, and β is calculated apart."]}, "notes": ["VASP strained the relaxed crystal, in BEEF-vdW."], "caution": "Some of these results are doubtful; see the notes after them.", "structure": {"cell": {"a": 3.135, "c": 24.262}, "sites": [["Ta", "4e", 0, 0, 0.1574], ["Ta", "4f", "1/3", "2/3", 0.0552], ["Al", "2c", "1/3", "2/3", 0.25], ["C", "2a", 0, 0, 0], ["C", "4f", "1/3", "2/3", 0.6079]], "relaxed_in": "BEEF-vdW", "starting_structure": "a measured one from the Crystallography Open Database"}, "values": {"bulk_modulus_in_GPa": 237, "shear_modulus_in_GPa": 152, "Young's_modulus_in_GPa": 377}, "notes_on_the_results": {"notes": ["Elastic constants in GPa (atoms relaxed under strains of about 2%, x along a and y in the plane of a and b): C₁₁ = 441, C₁₂ = 149, C₁₃ = 146, C₃₃ = 377, C₄₄ = 175.", "A polycrystal, by Hill's mean: bulk modulus 237 GPa, shear modulus 152 GPa, Young's modulus 377 GPa, Poisson's ratio 0.24.", "A strain moves atoms by up to 0.07 Å, so a constant may depend on the strain's size."]}, "run_times": {"this_calculation": ["The learned potential PET-OMat, finite-difference Hessian to precondition DFT's relaxation, 5 runs (16 atoms): 8 to 11 s each on 4 vCPUs (Intel Xeon), summing to 48 s.", "VASP, BEEF-vdW relaxation in a fixed cell for the elastic constants, 5 runs (16 atoms, 972 k-points): from 5.0 min (3 steps) to 21 min (4 steps) on 32 vCPUs (AMD EPYC), summing to 64 min.", "VASP, BEEF-vdW single point for the elastic constants (16 atoms, 972 k-points): 2.4 min on 32 vCPUs (Intel Xeon).", "Together these used 35 vCPU-hours."]}}